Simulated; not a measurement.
{"formula": "Sr2FeCrAsO3", "space_group": "P4/nmm", "property": "relaxed structure and formation energy", "method": {"name": "r²SCAN", "program": "dft", "known_error": "On oxides and halides in our tests, it missed measured formation enthalpies by 0.07 eV per atom and volumes by 1% on average. Its competing phases and elements may have used any of our builds. Put on one zero, their energies agreed within 0.13 meV per atom in nine of ten, but about one magnetic run in fifty ended in another state."}, "notes": ["A learned potential took the relaxation's first steps, and DFT finished it. No distortion of lower symmetry was looked for, except any that an order of spins or orbitals brings, so the crystal may be unstable against one.", "The hull is built from a list of measured and predicted phases of these elements, in the same method. Most of those were relaxed by a learned potential and then loosely by DFT, which in a few left the potential's cell as it was.", "In our tests the cohesive energies of 22 transition metals missed by 0.4 eV per atom on average, and a compound carries its elements' errors in proportion.", "A label such as Sr1 counts that element's sites, in the structure's order.", "Our list of phases has no other structure of this formula, so none was compared.", "Its gap is called direct or indirect in the zone of the magnetic cell, which is twice as large as the crystal's primitive cell and folds its bands.", "In square sheets of Fe in tetrahedra, r²SCAN gives moments that are too large, and often a gap. Real crystals with such sheets are mostly metals, with smaller moments or, as in FeSe and LiFeAs, no magnetic order.", "r²SCAN can choose the wrong magnetic order, or give one to a crystal that really has none."], "caution": "Some of these results are doubtful; see the notes after them.", "values": {"formation_energy_eV_per_atom": -2.15, "energy_above_hull_meV_per_atom": 0, "cohesive_energy_eV_per_atom": 5.04, "band_gap_eV": 0.33, "gap_is_direct": false, "least_direct_gap_eV": 0.46, "density_g_per_cm3": 5.52, "volume_Å3_per_atom": 15.26, "magnetic_order": "antiferromagnetic", "kind_of_order_is_decided_in_this_method": true, "net_moment_μB_per_formula_unit": 0.0, "dimensions_of_bonding": 3, "is_polar": false, "nearest_neighbours_Å": {"Cr–O": 1.88, "Fe–As": 2.44, "Sr–O": 2.44}, "neighbours": {"Sr1": "4 O at 2.52 Å and 4 As at 3.24 Å [SrO₄As₄ square antiprism]", "Sr2": "9 O (1 at 2.44, 4 at 2.71 and 4 at 2.79 Å)", "Fe": "4 As at 2.44 Å and 4 Fe at 2.78 Å [FeAs₄ tetrahedron]", "Cr": "5 O (1 at 1.88 and 4 at 1.98 Å) [CrO₅ square pyramid]", "As": "4 Fe at 2.44 Å and 4 Sr at 3.24 Å", "O1": "1 Cr at 1.88 Å and 5 Sr (1 at 2.44 and 4 at 2.79 Å)", "O2": "2 Cr at 1.98 Å (166° apart) and 4 Sr (2 at 2.52 and 2 at 2.71 Å)"}, "shortest_distances_of_other_pairs_Å": {"Sr–Cr": 3.22, "Sr–Sr": 3.45, "Sr–Fe": 3.68, "Cr–Cr": 3.93}, "lowest_mixture_of_other_formulas": [{"formula": "Sr3Cr2O6", "space_group": "R-3c", "share_of_atoms": 0.688, "formation_energy_eV_per_atom": -2.79, "structure_is_from": "our own calculations"}, {"formula": "SrFe2As2", "space_group": "I4/mmm", "share_of_atoms": 0.312, "formation_energy_eV_per_atom": -0.642, "structure_is_from": "the Materials Project"}], "energy_above_that_mixture_meV_per_atom": -32}, "structure": {"origin_choice": 2, "cell": {"a": 3.931, "c": 15.805}, "sites": [["Sr", "2c", 0.25, 0.25, 0.1967], ["Sr", "2c", 0.25, 0.25, 0.415], ["Fe", "2a", 0.75, 0.25, 0], ["Cr", "2c", 0.25, 0.25, 0.6885], ["As", "2c", 0.25, 0.25, 0.9088], ["O", "2c", 0.25, 0.25, 0.5695], ["O", "4f", 0.75, 0.25, 0.2967]], "relaxed_in": "r²SCAN", "before_relaxation": {"source": "a calculated one from the Materials Project", "space_group": "P4/nmm", "origin_choice": 2, "cell": {"a": 3.896, "c": 15.717}, "sites": [["Sr", "2c", 0.25, 0.25, 0.1909], ["Sr", "2c", 0.25, 0.25, 0.4136], ["Fe", "2a", 0.75, 0.25, 0], ["Cr", "2c", 0.25, 0.25, 0.6902], ["As", "2c", 0.25, 0.25, 0.9185], ["O", "2c", 0.25, 0.25, 0.57], ["O", "4f", 0.75, 0.25, 0.2919]]}}, "measured": ["The measured magnetic order of its Cr atoms is antiferromagnetic, down to 1.8 K, by magnetic susceptibility, on a polycrystal (Tegel et al., arXiv:0904.0479, 2009).", "A real order can be non-collinear, or repeat over a longer distance than any of the few arrangements that are calculated."], "notes_on_the_results": {"notes": ["Through its 4 As and 4 O, Sr1 shares faces with 5 Sr, edges with 4 Fe and 4 Cr, and corners with 8 Sr and 8 Fe. Through its 9 O, Sr2 shares faces with 5 Sr and 4 Cr, edges with 4 Sr, and corners with 8 Sr and 1 Cr. Through its 4 As, Fe shares edges with 4 Sr and 4 Fe, and corners with 8 Sr and 4 Fe (Fe–As–Fe 108°). Through its 5 O, Cr shares faces with 4 Sr, edges with 4 Sr, and corners with 1 Sr and 4 Cr (Cr–O–Cr 166°).", "The formation energy is relative to fcc Sr (ferromagnetic in r²SCAN, unlike the real metal; the moments lower that metal by about 8 meV per Sr atom), ferromagnetic bcc Fe, antiferromagnetic bcc Cr, black As (not its usual form) and O₂ molecules.", "The relaxed crystal is itself among the listed phases, one from the Materials Project, and the Materials Project or the COD lists a sample in its space group.", "In its magnetic order, a distortion strains the crystal by up to 0.5%, which is averaged out in the structure that is given."]}, "run_times": {"relaxation_and_ground_state": ["r²SCAN single point, 5 runs (16 atoms): from 13 s (196 k-points, light settings) to 43 s (196 k-points, spin-polarised, light settings) on 4 vCPUs (AMD EPYC), summing to 2.0 min.", "r²SCAN single point, 12 runs (spin-polarised): from 14 s (16 atoms, 256 k-points, light settings) to 37 s (32 atoms, 100 k-points) on 16 vCPUs, summing to 4.9 min.", "r²SCAN relaxation, 2 runs (spin-polarised): 18 s (16 atoms, 196 k-points, 8 steps) and 30 s (32 atoms, 36 k-points, 7 steps) on 16 vCPUs (AMD EPYC).", "r²SCAN single point with band energies, 3 runs (32 atoms, 100 k-points, spin-polarised): from 30 s (bands at 10 k-points) to 2.0 min (bands at 109 k-points) on 16 vCPUs, summing to 3.3 min.", "Together these used 2.5 vCPU-hours."]}}